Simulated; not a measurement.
{"formula": "YRhSi3", "space_group": "I4mm", "property": "optical response and colour of a metal", "method": {"name": "r²SCAN", "program": "dft", "known_error": "In our tests on 21 metals, its reflectance near 633 nm missed the measured one by 4 percentage points in the median, but by 19 to 28 in copper, TiN and AuAl₂, and in an earlier test by 38 in VN."}, "notes": ["The spectrum is that of independent particles, without local fields or spin–orbit coupling. The free electrons' damping isn't calculated, but taken as 0.1 eV. The transitions between bands are smeared by 0.1 eV, and their lifetimes, which would smooth peaks and dips, are left out.", "A reflectance is a flat surface's at normal incidence, and the colour is that of its mirror reflection in daylight. They and ε are means over polarisations. The film is free-standing and has that mean ε, and the sunlight is AM1.5G. The sphere is far smaller than the wavelength, and a value for a range is a mean over photon energy.", "The lowest plasmon is taken as the first energy at which ε₁ rises through zero with an ε₂ under 2, or under 5 if that zero is sharp. The strongest peak of energy loss can lie far higher. Over 8 eV ε₁ often grazes zero, so the plasmon can be many eV wide, and another zero could have counted. Its energy hasn't been tested against measurement."], "structure": {"cell": {"a": 4.152, "c": 9.772}, "sites": [["Y", "2a", 0, 0, 0], ["Rh", "2a", 0, 0, 0.3455], ["Si", "2a", 0, 0, 0.5827], ["Si", "4b", 0, 0.5, 0.2337]], "relaxed_in": "r²SCAN", "starting_structure": "a calculated one, made by putting other elements into a structure from the Materials Project or the Crystallography Open Database and relaxing it with the learned potential PET-OMat"}, "values": {"unscreened_plasma_energy_of_free_electrons_eV": 4.42, "least_unscreened_plasma_energy_over_polarisations_eV": 4.08, "polarisation_of_plasmon_and_onset": "across c", "lowest_plasmon_eV": 17.54, "interband_onset_eV": null, "reflectance_percent": {"450 nm": 55, "550 nm": 54, "633 nm": 56, "650 nm": 56}, "permittivity_at_633_nm": {"ε1": -0.28, "ε2": 24}, "interband_ε2": {"0.5 eV": 30, "0.75 eV": 39, "1 eV": 31, "1.25 eV": 28, "1.5 eV": 34, "2 eV": 23, "3 eV": 17, "5 eV": 8.6}, "plasmonic_quality_−ε1/ε2_at_633_nm": 0.01, "colour_CIELAB": {"L*": 79, "a*": 2, "b*": 0, "C*": 2}, "sunlight_absorbed_by_an_opaque_piece_percent": 42, "daylight_through_a_10_nm_film_percent": 21, "width_of_hyperbolic_range_eV": 0.0, "absorption_of_a_small_sphere_in_water_um2_per_um3": {"400 to 700 nm": 12, "700 to 1350 nm": 4.6}, "mean_interband_ε2_from_800_to_2500_nm": 32}, "ground_state": {"method": "r²SCAN", "program": "dft", "energy_above_hull_meV_per_atom": 14, "magnetic_order": "none"}, "notes_on_the_results": {"notes": ["The free electrons' plasma energy is 4.42 eV (4.6 across c and 4.1 along c). The plasmon is given for light polarised across c, where the crystal conducts best. That polarisation's ε₁ first rises through zero at 0.71 eV, but with an ε₂ of 44 that is too damped to count as a plasmon. The lowest zero that is sharp, or has little loss, is the plasmon at 17.54 eV.", "Up to 8 eV, the mean ε₂ of the transitions between bands has local peaks of 40 at 0.8 eV and 34 at 1.5 eV. For light polarised across c, the ε₂ of the transitions between bands is already over 1 at 0.3 eV, the lowest energy that is looked at, so no onset is given. A clear window, in which it stays under 1 just above the plasmon, is looked for only where the plasmon lies under 5 eV.", "At 633 nm, by axis, ε is −4.8 + 27i across c and 8.8 + 16i along c. Depending on the polarisation, it reflects 62% across c and 45% along c, a contrast of 17 points.", "The absorption of a small sphere of it in water has no strong, clear peak between 0.5 and 5 eV, but rises to 56 μm² per μm³ by 5 eV. The sphere's plasmon needs ε₁ near −3.5 and a small ε₂.", "From 1.60 eV to 3.63 eV, ε₁ is negative for one polarisation and positive for another, and that is the widest of several such stretches. But to count as hyperbolic it has to be larger in size than ε₂ in both, and no such range is 0.05 eV wide. Within that stretch it comes nearest at 2.87 eV, where ε is −4.5 + 19i across c and 4.6 + 19i along c."]}, "run_times": {"this_property": ["r²SCAN single point with independent-particle optics (5 atoms, 864 k-points, 57 bands, k·p interpolation between the k-points): 30 s on 4 vCPUs (AMD EPYC)."]}}